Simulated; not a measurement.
{"formula": "Cr2MnC", "space_group": "Cmcm", "property": "magnetic ground state among collinear orders", "method": {"name": "r²SCAN", "program": "dft", "known_error": "On metals of V to Ni other than oxides and halides in our tests, it told rightly whether a magnet has a net moment or is an antiferromagnet in 82 of 96, made strong magnets' net moments 14% too large on average, and gave moments to 13 of 22 that have no magnetic order. Its competing phases and elements may have used any of our builds. Put on one zero, their energies agreed within 0.13 meV per atom in nine of ten, but about one magnetic run in fifty ended in another state."}, "notes": ["The moments are spins alone, and a site's is that within a sphere whose radius is about 0.4 of its atom's shortest bond.", "r²SCAN puts the magnetic metals Cr, Fe and Co too low in energy beside many of their compounds, so one that has been made can seem unstable, most of all where that element is among its competing phases.", "Plain r²SCAN's moments in the antiferromagnetic metals that we tested were about right where the measured ones are large, but 1 to 2 μB too high where those are about 2 μB or less. Plain r²SCAN also gives moments, small or large, to many metals that have no magnetic order."], "caution": "Some of these results are doubtful; see the notes after them.", "values": {"magnetic_order": "antiferromagnetic", "kind_of_order_is_decided_in_this_method": true, "net_moment_μB_per_formula_unit": 0.0, "site_moments_μB": {"Cr": [1.19, -1.19], "Mn": [2.95, -2.95], "C": [0.15, -0.15]}, "list_of_orders": [{"order": "the ground state's order (spins opposed in all of the Cr–Cr pairs at 2.39 Å, all of the Cr–Mn pairs at 2.61 Å and none of the Cr–Cr pairs at 2.73 Å)", "energy_meV_per_magnetic_atom": -99}, {"order": "spins opposed in all of the Cr–Cr pairs at 2.39 Å, none of the Cr–Mn pairs at 2.61 Å and all of the Cr–Cr pairs at 2.73 Å (0.9 μB on Cr)", "energy_meV_per_magnetic_atom": -42}, {"order": "parallel spins on Mn with Cr opposed (0.6 μB on Cr)", "energy_meV_per_magnetic_atom": 0}]}, "structure": {"cell": {"a": 2.85, "b": 8.666, "c": 6.606}, "sites": [["Cr", "8f", 0, 0.1503, 0.0631], ["Mn", "4c", 0, 0.4328, 0.25], ["C", "4c", 0, 0.7502, 0.25]], "relaxed_in": "r²SCAN", "starting_structure": "a calculated one from the Alexandria database"}, "ground_state": {"method": "r²SCAN", "program": "dft", "energy_above_hull_meV_per_atom": 92}, "notes_on_the_results": {"notes": ["By their coarse meshes of k-points, the list's energies can be several meV off.", "Spins are opposed in all of the Cr–Cr pairs at 2.39 Å and in none at 2.47 Å. The spins form alternating (100) layers, 1.4 Å apart.", "This is the lowest state found from 37 collinear starts. The list's distances and energies, per Cr or Mn atom, are from rougher runs with fewer k-points, on one structure close to the final one. With the two compared states relaxed and with the full k-points, this state lies 79 meV per Cr or Mn atom below the state whose large Mn spins are parallel. The list leaves out further states, from +6.1 up."]}}